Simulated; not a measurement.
{"material": "amorphous SiO₂/largely crystalline HfO₂ with an oxide layer of 50% B and 50% Ra", "family": "dipole layers between amorphous silica and largely crystalline hafnia", "design": {"dopant": "Ra", "codopant": "B", "share": 50}, "added_cations_1e14_per_cm2": {"B": 3.63, "Ra": 3.63}, "method": "Learned potentials made this structure. NEP89 quenched the two films, and PET-MAD relaxed them, and then, with every mass set to 25 u, melted the middle of the stack at 5000 K, held it at 3200 K for 4.5 ps, cooled it to 1400 K in 9 ps and then to 100 K, and relaxed it. r²SCAN at 500 eV (PAW, Γ point, dipole correction) then relaxed it for up to 12 steps, towards 0.12 eV/Å. Atoms tagged 0 stayed where the potentials put them, and those tagged 2 moved as one body. The undoped stacks' and crystalline oxides' values were calculated beforehand in the DFT code, with the same PAW files. A threshold shift is the vacuum step of a blank, which is the same stack with a layer of HfO₂, less this stack's.", "check_against_measurements": "This method missed its check: for six elements, differences between mean shifts were 0.32 V off, where 0.25 was allowed and predicting no change gives 0.44. That supports a large change's direction, and not its size. The other quantities are unchecked. No measured shift was compared for B. No measured shift was compared for Ra.", "limits": "There is no silicon channel, gate metal or fixed charge, and the layer was put at the interface by hand. The potentials have no explicit long-range electrostatics. PET-MAD's energies favour large dipoles more than r²SCAN's do, so it probably exaggerates differences between layers. The slab's free faces can set its gap. The melt's height is fixed by an assumed volume for each oxide, which the added thickness mostly repeats.", "note": "This is one small glass. Its step scatters from glass to glass by 0.6 to 1.2 V, depending on the layer, so only the mean of many is a prediction. A state's shares are as the DFT code divides it among the atoms, and another division would give other shares.", "zero_of_the_shifts": "The blank only adds HfO₂ to HfO₂, which should shift nothing, yet its vacuum step lies 0.26 ± 0.05 V from that of the stack with no layer, for an unknown cause. So the zero of these shifts is unsure by about that much, and those from the blank were mostly more negative than the measured ones.", "threshold_shift_of_all_cells_V": {"mean": -0.933, "standard_error": 0.08, "cells": 128, "mean_from_the_stack_with_no_layer": -0.669}, "r2SCAN": {"vacuum_step_hafnia_less_silica_eV": -0.177, "slab_gap_eV": 3.955, "highest_filled_state_shares": {"O": 0.95, "Si": 0.0, "Hf": 0.05, "Ra": 0.0, "B": 0.0}, "lowest_empty_state_shares": {"O": 0.66, "Si": 0.17, "Hf": 0.05, "Ra": 0.1, "B": 0.03}, "threshold_shift_V": -1.367, "largest_force_left_eV_per_angstrom": 0.303, "dopants": {"B": {"effective_coordination_number": 2.89, "oxygen_bond_angstrom": 1.373, "share_of_its_oxygens_on_Si": 0.33, "share_of_its_oxygens_on_Hf": 0.5}, "Ra": {"effective_coordination_number": 5.51, "oxygen_bond_angstrom": 2.741, "share_of_its_oxygens_on_Si": 0.25, "share_of_its_oxygens_on_Hf": 0.65}}, "Si_O_Si_bridges": 45, "oxygens_on_one_Si": 6, "O_O_bonds": 0}, "structure_from_the_learned_potentials": {"cell_angstrom": [10.5, 10.5, 30.0], "elements": "O Si Si Si O O O Si O O O O O O O Si O O Si Si O O Si O O Si O O Si O Si O Si O Si O O O Si O O O O O Si Si O O O Si O O O O Si O O Si O O O O O Si O Si O Si Si Si O O O O O Hf O Hf O O Hf Hf Hf Hf Hf O O O Hf O O O O Hf O Hf O O O O O O O O O O O O O Hf O Hf Hf O Hf Hf O O O O Hf Hf O O O Hf O O Hf O Hf Hf Hf O O O Hf O O O O Hf O O O Ra Ra B B O O O B Ra O O O B Ra O O O", "tags": "111010100110101011000100100011101000011111101111011010101000010100111010111121111111212121222221221212221222122122211111211122211122221122122121111111111111111111", "positions_angstrom": [[9.964, 6.274, 13.649], [6.97, 9.765, 10.656], [2.415, 5.86, 11.48], [6.634, 8.382, 7.756], [6.28, 1.455, 13.089], [3.826, 2.789, 9.071], [8.514, 9.982, 11.27], [9.465, 2.589, 8.524], [0.504, 2.255, 8.06], [9.435, 7.237, 11.168], [1.108, 5.888, 10.501], [0.215, 10.23, 8.018], [7.674, 7.334, 13.161], [9.564, 5.928, 6.337], [6.411, 0.788, 10.552], [0.152, 10.073, 6.382], [5.025, 1.651, 17.034], [9.558, 2.591, 10.153], [8.408, 1.641, 6.087], [4.251, 2.934, 7.532], [5.741, 6.997, 7.758], [6.153, 8.835, 11.694], [5.97, 5.375, 7.679], [7.142, 5.053, 6.615], [8.47, 4.768, 11.031], [5.689, 0.572, 6.349], [8.088, 7.968, 7.213], [10.138, 7.206, 8.647], [1.57, 0.708, 11.541], [1.999, 5.539, 13.041], [9.323, 3.475, 11.498], [8.391, 1.663, 7.722], [3.375, 2.994, 10.645], [6.766, 9.087, 9.198], [2.854, 0.858, 6.395], [1.548, 0.157, 5.723], [4.211, 0.313, 5.679], [0.925, 0.493, 10.126], [0.18, 7.186, 10.138], [8.542, 2.433, 12.423], [6.358, 3.444, 11.269], [8.568, 0.352, 13.848], [3.325, 4.609, 10.964], [4.683, 4.481, 7.232], [9.206, 7.371, 12.758], [6.211, 7.344, 12.4], [5.08, 7.038, 13.413], [0.704, 4.712, 15.188], [3.076, 2.492, 6.47], [7.76, 1.777, 13.651], [0.017, 3.972, 12.51], [6.43, 4.784, 9.115], [1.117, 8.473, 10.485], [9.149, 4.119, 8.128], [6.879, 4.839, 10.655], [2.651, 0.53, 8.005], [6.288, 6.208, 11.224], [9.586, 7.378, 7.114], [9.504, 0.503, 5.689], [8.792, 3.213, 5.688], [6.974, 1.133, 5.499], [2.037, 2.27, 11.31], [6.045, 9.573, 6.844], [5.915, 1.93, 11.581], [5.433, 1.809, 7.386], [8.686, 4.574, 6.634], [0.304, 0.606, 12.567], [9.423, 10.219, 12.594], [0.53, 5.076, 13.588], [1.196, 0.878, 8.639], [2.533, 9.856, 11.805], [10.424, 8.464, 6.216], [4.791, 10.403, 20.541], [5.018, 2.676, 20.755], [1.438, 2.719, 20.885], [10.096, 4.008, 20.445], [10.172, 1.272, 22.686], [3.164, 4.119, 20.386], [4.848, 7.905, 20.851], [8.366, 2.671, 20.857], [4.955, 1.357, 19.149], [1.352, 1.444, 19.281], [10.144, 9.137, 20.349], [6.73, 9.222, 20.361], [6.672, 5.051, 24.075], [8.37, 1.27, 17.141], [4.923, 9.003, 24.439], [6.812, 2.769, 18.766], [4.923, 7.635, 22.969], [3.208, 5.384, 18.728], [3.167, 3.801, 22.489], [6.671, 6.519, 22.68], [10.175, 3.8, 22.492], [10.171, 5.05, 24.078], [3.169, 1.271, 22.684], [8.492, 1.313, 19.197], [4.919, 3.754, 24.439], [1.424, 9.0, 24.441], [1.242, 5.203, 20.299], [10.17, 6.519, 22.684], [3.144, 0.156, 18.546], [1.424, 3.753, 24.451], [1.421, 0.942, 24.501], [8.421, 0.946, 24.5], [1.466, 10.414, 20.598], [8.418, 6.198, 24.498], [6.678, 3.798, 22.492], [4.922, 0.944, 24.493], [4.953, 5.224, 20.613], [4.922, 2.385, 22.968], [6.679, 9.048, 22.486], [6.79, 2.417, 16.713], [1.421, 7.634, 22.966], [1.42, 6.196, 24.499], [8.422, 7.637, 22.967], [1.523, 6.69, 18.933], [4.977, 6.38, 16.918], [10.44, 7.951, 18.648], [3.155, 2.677, 18.984], [8.502, 10.387, 20.626], [10.172, 10.297, 24.072], [3.139, 9.254, 20.381], [4.335, 2.077, 11.55], [8.482, 5.096, 19.983], [3.173, 6.52, 22.684], [6.674, 10.3, 24.071], [10.174, 9.049, 22.485], [6.447, 7.968, 18.814], [6.691, 4.09, 20.342], [8.456, 7.934, 20.801], [1.421, 2.387, 22.975], [8.424, 2.389, 22.973], [3.171, 10.296, 24.071], [8.427, 3.754, 24.45], [10.224, 0.13, 18.808], [0.534, 5.284, 17.541], [3.17, 5.049, 24.076], [6.675, 1.271, 22.681], [3.164, 7.939, 18.784], [4.923, 6.196, 24.502], [8.425, 9.003, 24.442], [4.856, 6.729, 19.151], [3.171, 9.048, 22.484], [1.398, 6.89, 16.081], [2.96, 7.433, 11.538], [10.273, 10.212, 16.174], [8.472, 6.559, 17.802], [2.62, 0.318, 17.217], [0.846, 5.694, 16.271], [5.996, 4.284, 16.302], [1.682, 1.377, 17.171], [10.192, 2.682, 18.964], [2.229, 8.592, 11.267], [3.651, 7.868, 15.174], [6.22, 5.23, 18.472], [2.749, 10.045, 16.172], [6.682, 0.264, 18.981], [5.729, 5.286, 17.157], [3.109, 3.585, 16.481], [1.444, 7.836, 20.777], [7.708, 2.654, 14.943], [9.893, 8.786, 13.211]]}, "structure_after_r2SCAN": {"cell_angstrom": [10.5, 10.5, 30.0], "elements": "O Si Si Si O O O Si O O O O O O O Si O O Si Si O O Si O O Si O O Si O Si O Si O Si O O O Si O O O O O Si Si O O O Si O O O O Si O O Si O O O O O Si O Si O Si Si Si O O O O O Hf O Hf O O Hf Hf Hf Hf Hf O O O Hf O O O O Hf O Hf O O O O O O O O O O O O O Hf O Hf Hf O Hf Hf O O O O Hf Hf O O O Hf O O Hf O Hf Hf Hf O O O Hf O O O O Hf O O O Ra Ra B B O O O B Ra O O O B Ra O O O", "tags": "111010100110101011000100100011101000011111101111011010101000010100111010111121111111212121222221221212221222122122211111211122211122221122122121111111111111111111", "positions_angstrom": [[9.917, 6.036, 13.498], [7.061, 9.741, 10.655], [2.483, 5.839, 11.398], [6.634, 8.382, 7.756], [6.336, 1.446, 13.099], [3.826, 2.789, 9.071], [8.626, 9.89, 11.217], [9.465, 2.589, 8.524], [0.504, 2.255, 8.06], [9.483, 7.139, 11.108], [1.216, 5.868, 10.366], [0.215, 10.23, 8.018], [7.727, 7.306, 13.136], [9.564, 5.928, 6.337], [6.566, 0.787, 10.565], [0.152, 10.073, 6.382], [4.667, 0.51, 17.105], [9.403, 2.483, 10.16], [8.408, 1.641, 6.087], [4.251, 2.934, 7.532], [5.741, 6.997, 7.758], [6.232, 8.829, 11.686], [5.97, 5.375, 7.679], [7.142, 5.053, 6.615], [8.454, 4.723, 11.022], [5.689, 0.572, 6.349], [8.088, 7.968, 7.213], [10.138, 7.206, 8.647], [1.621, 0.645, 11.531], [1.989, 5.577, 12.941], [9.282, 3.412, 11.507], [8.391, 1.663, 7.722], [3.428, 2.934, 10.663], [6.766, 9.087, 9.198], [2.854, 0.858, 6.395], [1.548, 0.157, 5.723], [4.211, 0.313, 5.679], [0.935, 0.503, 10.121], [0.242, 7.151, 10.109], [8.574, 2.602, 12.716], [6.354, 3.426, 11.273], [8.604, 0.226, 13.774], [3.392, 4.548, 10.983], [4.683, 4.481, 7.232], [9.248, 7.244, 12.696], [6.233, 7.365, 12.439], [5.124, 7.18, 13.503], [0.761, 4.339, 14.93], [3.076, 2.492, 6.47], [7.793, 1.665, 13.792], [0.163, 3.891, 12.232], [6.43, 4.784, 9.115], [1.155, 8.444, 10.481], [9.149, 4.119, 8.128], [6.863, 4.833, 10.674], [2.651, 0.53, 8.005], [6.256, 6.179, 11.286], [9.586, 7.378, 7.114], [9.504, 0.503, 5.689], [8.792, 3.213, 5.688], [6.974, 1.133, 5.499], [2.112, 2.203, 11.347], [6.045, 9.573, 6.844], [5.988, 1.892, 11.59], [5.433, 1.809, 7.386], [8.686, 4.574, 6.634], [0.366, 0.506, 12.552], [9.503, 10.098, 12.579], [0.567, 4.917, 13.424], [1.196, 0.878, 8.639], [2.616, 9.82, 11.714], [10.424, 8.464, 6.216], [4.365, 9.347, 20.63], [4.62, 1.602, 20.823], [1.025, 1.63, 20.99], [9.655, 2.899, 20.56], [9.765, 0.198, 22.796], [2.785, 3.011, 20.486], [4.451, 6.839, 20.969], [7.944, 1.565, 20.95], [4.527, 0.264, 19.194], [0.927, 0.364, 19.365], [9.732, 8.064, 20.454], [6.324, 8.146, 20.474], [6.265, 3.977, 24.185], [7.894, 0.114, 17.182], [4.517, 7.929, 24.55], [6.441, 1.696, 18.796], [4.517, 6.561, 23.079], [2.826, 4.317, 18.913], [2.761, 2.726, 22.599], [6.265, 5.444, 22.79], [9.769, 2.726, 22.602], [9.765, 3.975, 24.188], [2.763, 0.197, 22.794], [8.086, 0.206, 19.235], [4.512, 2.679, 24.55], [1.018, 7.925, 24.551], [0.767, 4.094, 20.318], [9.764, 5.445, 22.795], [2.727, -0.906, 18.612], [1.017, 2.678, 24.562], [1.014, -0.132, 24.612], [8.015, -0.128, 24.61], [1.067, 9.335, 20.697], [8.012, 5.123, 24.609], [6.272, 2.724, 22.602], [4.516, -0.13, 24.604], [4.588, 4.148, 20.743], [4.516, 1.311, 23.078], [6.273, 7.974, 22.596], [6.396, 1.356, 16.793], [1.015, 6.56, 23.076], [1.014, 5.122, 24.609], [8.016, 6.562, 23.077], [1.146, 5.652, 19.081], [4.52, 5.307, 17.053], [10.028, 6.854, 18.816], [2.746, 1.602, 19.081], [8.091, 9.314, 20.701], [9.765, 9.222, 24.182], [2.738, 8.191, 20.492], [4.405, 1.957, 11.482], [8.069, 4.001, 20.084], [2.767, 5.446, 22.794], [6.268, 9.225, 24.181], [9.767, 7.974, 22.595], [6.058, 6.893, 18.928], [6.293, 3.002, 20.421], [8.04, 6.866, 20.926], [1.014, 1.313, 23.086], [8.017, 1.315, 23.083], [2.764, 9.222, 24.181], [8.02, 2.68, 24.56], [9.819, -0.945, 18.907], [0.489, 4.596, 17.303], [2.764, 3.974, 24.186], [6.269, 0.196, 22.791], [2.778, 6.877, 18.898], [4.517, 5.122, 24.612], [8.019, 7.928, 24.552], [4.473, 5.654, 19.279], [2.764, 7.974, 22.594], [0.719, 6.549, 15.935], [3.057, 7.397, 11.43], [9.972, 9.022, 16.219], [8.05, 5.508, 17.901], [2.208, -0.683, 17.29], [0.609, 5.241, 16.092], [5.349, 3.141, 16.445], [1.247, 0.347, 17.28], [9.774, 1.625, 19.033], [2.308, 8.553, 11.214], [3.418, 6.994, 15.316], [5.822, 4.149, 18.559], [2.343, 9.082, 16.221], [6.261, -0.822, 19.101], [5.234, 4.181, 17.28], [2.55, 2.621, 16.605], [1.066, 6.756, 20.917], [7.609, 2.147, 15.278], [9.98, 8.641, 13.156]]}, "run_times": ["melt and quench of 2 cells with the learned potential PET-MAD, 64 runs (162 atoms): 3,363 to 5,382 s each on 4 vCPUs (AMD EPYC).", "r²SCAN relaxation, 128 runs (162 atoms): 277 to 1,927 s each on 16 vCPUs (AMD EPYC, Intel Xeon).", "HSE06 single point, 4 runs (162 atoms): 402 to 919 s each on 16 vCPUs (AMD EPYC, Intel Xeon)."]}